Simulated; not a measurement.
{"formula": "Rb2TlRhBr6", "space_group": "Fm-3m", "property": "band gap", "method": {"name": "HSE06, without phonons or spin–orbit coupling, but for the values that name the coupling", "program": "dft", "known_error": "In our tests on 13 compounds of Ru, Rh or Os without moments, to which it gave under 2.3 eV, HSE06's gap was always wider than the measured one, by 0.35 eV on average."}, "notes": ["HSE06's band edges were sought on its k-mesh, at points where the ground state's bands lie at or near their edges, and where its own levels pointed to a narrower gap. So a place that symmetry doesn't fix is usually taken from those bands, and is only rough.", "The change that spin–orbit coupling makes to the gap is from HSE06 made self-consistent with it.", "In our tests on five halides of Tl or Pb, HSE06's gap with the coupling was 0.4 to 1.0 eV narrower than the measured one.", "Coordinates of k are in the reciprocal axes of the conventional cell."], "structure": {"cell": {"a": 10.977}, "sites": [["Rb", "8c", 0.25, 0.25, 0.25], ["Tl", "4a", 0, 0, 0], ["Rh", "4b", 0.5, 0.5, 0.5], ["Br", "24e", 0.2731, 0, 0]], "relaxed_in": "r²SCAN+rVV10", "starting_structure": "a calculated one from the Alexandria database"}, "values": {"band_gap_eV": 1.95, "gap_type": "indirect, but nearly direct", "valence_top_at": "L", "conduction_bottom_at": "near k = (0.5, 0.5, 0.06)", "least_direct_gap_eV": 1.97, "least_direct_gap_at": "L", "band_gap_with_spin_orbit_eV": 1.77, "gap_type_with_spin_orbit": "direct, or nearly so", "least_direct_gap_with_spin_orbit_eV": 1.77}, "ground_state": {"method": "r²SCAN+rVV10", "program": "dft", "energy_above_hull_meV_per_atom": 41, "band_gap_eV": 1.51, "band_gap_with_spin_orbit_eV": 1.33, "magnetic_order": "none"}, "notes_on_the_results": {"notes": ["At their nearest, the two edges' k-points lie 0.25 Å⁻¹ apart."]}, "run_times": {"this_property": ["HSE06 single point with band energies, 2 runs (10 atoms): 15 s (3×3×3 k-mesh, bands at 4 k-points) and 18 s (16 k-points, bands at 2 k-points) on 16 vCPUs (Intel Xeon).", "HSE06+SOC single point with band energies (10 atoms, 16 k-points, bands at 2 k-points): 86 s on 16 vCPUs (Intel Xeon).", "Together these used 32 vCPU-minutes."]}}